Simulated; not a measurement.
{"formula": "C8H20Cl2CoN4O4", "space_group": "P-1", "property": "Bader charges", "method": {"name": "r²SCAN+rVV10, with Bader's analysis of the density", "program": "our DFT code", "known_error": "In our tests on over 100 crystals, our DFT code's and VASP's mean charges of an element differed by 0.01 e in the median, and by about 0.3 e at most, in perchlorates, where our DFT code's match a calculation with all the electrons."}, "notes": ["Sites are numbered by element in the order of the structure's list, and are given only where an element's atoms differ by 0.05 e or more.", "A Bader charge is not an oxidation state: in a salt it's usually smaller, and in an alloy it also counts how the atoms share the space.", "Our own script averages the atoms' charges, and gives any maximum of the density on a bond between two like atoms of a non-metal or metalloid to those atoms.", "The remaining notes are on the crystal's structure and ground state.", "Without a U, the gap in r²SCAN+rVV10 of a compound with moments on an open d shell can be several times too narrow.", "r²SCAN+rVV10 can choose the wrong magnetic order, or give one to a crystal that really has none."], "caution": "The crystal's structure or ground state is in some doubt; see the notes after the results.", "structure": {"cell": {"a": 7.487, "b": 7.462, "c": 8.617, "alpha": 100.62, "beta": 116.51, "gamma": 109.36}, "sites": [["N", "2i", 0.1352, 0.2311, 0.9159], ["N", "2i", 0.3339, 0.0398, 0.1834], ["H", "2i", 0.0964, 0.4093, 0.0661], ["H", "2i", 0.2205, 0.0749, 0.7754], ["H", "2i", 0.1772, 0.7527, 0.5651], ["H", "2i", 0.2102, 0.3149, 0.5957], ["H", "2i", 0.2195, 0.7227, 0.3779], ["H", "2i", 0.2913, 0.5168, 0.7981], ["H", "2i", 0.3178, 0.9745, 0.5385], ["H", "2i", 0.2631, 0.8068, -0.0033], ["H", "2i", 0.444, 0.2917, 0.3964], ["H", "2i", 0.4793, 0.4175, 0.8006], ["Co", "1a", 0, 0, 0], ["C", "2i", 0.2163, 0.2196, 0.8139], ["C", "2i", 0.3032, 0.3785, 0.7499], ["C", "2i", 0.2953, 0.8188, 0.5242], ["C", "2i", 0.4868, 0.1757, 0.3507], ["O", "2i", 0.1269, 0.4149, 0.9666], ["O", "2i", 0.3916, 0.8929, 0.1278], ["Cl", "2i", 0.0468, 0.2771, 0.2442]], "relaxed_in": "r²SCAN+rVV10", "starting_structure": "a measured one from the Crystallography Open Database"}, "values": {"mean_charges_e": {"N": -0.73, "H": 0.18, "Co": 1.3, "C": 0.31, "O": -0.77, "Cl": -0.71}, "charges_of_unlike_sites_e": {"H1": 0.61, "H2": 0.12, "H3": 0.07, "H4": 0.07, "H5": 0.07, "H6": 0.06, "H7": 0.05, "H8": 0.6, "H9": 0.11, "H10": 0.08, "C1": 0.66, "C2": -0.04, "C3": -0.03, "C4": 0.65}, "mean_basin_volumes_Å3": {"N": 12.1, "H": 5.5, "Co": 9.9, "C": 9.9, "O": 15.2, "Cl": 30.4}}, "ground_state": {"method": "r²SCAN+rVV10", "program": "our DFT code", "energy_above_hull_meV_per_atom": 333, "magnetic_order": "ferromagnetic", "kind_of_order_is_decided_in_this_method": false}, "notes_on_the_results": {"notes": ["The remaining notes are on the crystal's structure and ground state.", "Its volume ends 6% smaller than in the measured structure from which it began. The calculation leaves out thermal and zero-point expansion.", "The magnetic order is undecided, since the lowest states are too close to rank with confidence. The spins lie 7.5 Å or more apart and hardly couple, so they would be paramagnetic at all but the lowest temperatures.", "With one of its ions in another spin state, the crystal lies lower than in the state to which the values belong."]}, "run_times": {"this_property": ["Our DFT code, r²SCAN+rVV10 single point with Bader charges (39 atoms, 144 k-points, spin-polarised): 1.7 min on 16 vCPUs (AMD EPYC)."]}}